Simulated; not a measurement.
{"title": "The residual resistivity of TiSi2 (C54) with P on sites of Si, 6.2 for each 100 of all its sites, which is 9% of its Si sites", "composition, at.%": {"Ti": 33.3, "Si": 60.5, "P": 6.2}, "the perfect crystal": "TiSi2 (C54), Fddd (70)", "series": ["The residual resistivity of TiSi2 (C54) with P on sites of Si", "The residual resistivity of TiSi2 (C54) with defects, about 6 for each 100 of all the crystal's sites", "The residual resistivity of silicides with P on sites of Si, about 6 for each 100 of all the crystal's sites"], "method": "The Kubo–Greenwood formula, summed by our own script on the levels and velocities of plane-wave PAW DFT in VASP 6.6.1, in r²SCAN, PBEsol and LDA, all on structures that PBEsol relaxed at 400 eV on 2×2×2 k-points. Each method has one self-consistent run on each cell, on 8 other inequivalent k-points, at 400 eV, with a Gaussian smearing of 0.1 eV and the PBE PAW datasets Si, P and Ti_pv. The runs have no spin, and no moments were tried. A periodic cell conducts perfectly by itself, so each one's conductivity, as a mean over directions, was summed with an added scattering rate η of 0.1 to 0.5 eV (a Lorentzian's half width), and fitted to 1/(ρ + aη) + cη. The result is the cells' mean ρ, and the extrapolation is our own. The atoms are at rest, so it leaves out phonons, as well as grain boundaries, surfaces, spin–orbit coupling and localisation beyond the cell.", "structures found by": "Three supercells of different shapes each had 70 Ti and 140 Si sites. In each, 13 random Si atoms were replaced by P. Each cell was shaken and relaxed on the learned potential PET-MAD, and PBEsol then relaxed its atoms and its cell. The disorder is frozen in, and wasn't annealed. We didn't calculate whether the crystal would hold so much, or would hold it in this form, so a real film may instead have other defects, clusters or a second phase.", "our tests": "We compared about 680 of our results with about 3 defects for each 100 sites, in PBEsol, with the dilute limit by another method and program, which they needn't match exactly. In hosts with ample carriers, about 530 defects with no spin gave a median of 0.99 times that limit, with four fifths between 0.78 and 1.22 times, and all between 0.3 and 2.5. Another 70 weak scatterers, whose limit is under 5 µΩ·cm, gave 0.8 to 2.3 times, and 34 that were run with spin 0.2 to 1.9. In semimetals and other hosts with few carriers, 46 gave 0.1 to 3.3 times. That leaves out the cases that we call unresolved and ten whose guests lay in another place, and no larger amount was compared. The functionals share these errors, so their spread is no bound on them.", "lab check": "This method narrowly passed its lab check on crystals. r²SCAN (or PBEsol, for three with moments) was off by a factor of 1.32 on average, where our limit for passing is 1.35, against the measured residual resistivities of 21 crystals with 2 to 26% of vacancies or solutes. It gave 0.6 to 1.3 times the measured value, but 3.5 times for one nitride whose perfect crystal is unstable. It put in the right order all ten pairs that differ only in amount, and whose measured values differ by over 20%. None had interstitials or exchanged atoms, and none was of NiAl, TiN, Ru, Mo, Rh or Ir.", "doubts": ["The perfect crystal should give zero, but gives 1.1 µΩ·cm in r²SCAN, 1.4 µΩ·cm in PBEsol and 1.4 µΩ·cm in LDA, as the fit can take low transitions between a crystal's own bands for scattering. This value may be too high by about as much.", "Some of these results are doubtful; see the notes after them."], "the methods' range, as % of their mean": 4, "each element's rough share of the states at the Fermi level within the atoms' spheres, in r²SCAN, %": {"Ti": 82, "Si": 16, "P": 2}, "the first cell": {"vectors, Å": [[-4.751, -12.247, 4.246], [4.746, 4.079, 12.722], [-11.877, 8.164, 4.244]], "atoms, Å": [["Si", -15.45, -3.39, 10.6], ["Si", -14.26, -2.79, 12.72], ["Si", -2.38, -5.43, 8.49], ["Si", -3.56, -3.4, 6.36], ["Si", -2.37, -2.79, 8.49], ["Si", -2.44, 2.78, 8.47], ["Si", -1.16, 0.75, 6.35], ["Si", -1.22, 3.39, 6.36], ["Si", -4.75, -5.43, 12.73], ["Si", -3.61, -7.43, 10.61], ["Si", -3.56, -4.79, 10.61], ["Si", -2.39, -6.82, 12.74], ["Si", -2.36, -1.34, 12.71], ["Si", -1.18, -3.39, 10.61], ["Si", -1.2, -0.73, 10.6], ["Si", 0.0, -2.75, 12.73], ["Si", -0.01, 2.74, 12.72], ["Si", 1.2, 0.71, 10.62], ["Si", 1.18, 3.38, 10.63], ["Si", 2.37, 1.34, 12.74], ["Si", -2.37, -5.43, 16.97], ["Si", -1.19, -7.46, 14.83], ["Si", -1.18, -4.79, 14.86], ["Si", -4.75, -10.94, 4.23], ["Si", -4.74, -5.43, 4.24], ["Si", 1.18, -3.38, 14.86], ["Si", 1.18, -0.71, 14.84], ["Si", -2.36, -6.83, 4.23], ["Si", -2.36, -1.33, 4.23], ["Si", -1.19, -3.38, 2.12], ["Si", -1.19, -0.7, 2.11], ["Si", -11.88, 5.41, 8.49], ["Si", -4.76, -9.49, 8.52], ["Si", -5.98, 0.73, 6.39], ["Si", -4.76, 1.3, 8.52], ["Si", -9.43, -5.39, 12.72], ["Si", -3.53, 4.82, 6.37], ["Si", -8.25, -4.79, 10.6], ["Si", -2.36, 5.42, 8.5], ["Si", -5.91, -3.39, 10.61], ["Si", -5.89, -0.74, 10.61], ["Si", -4.71, -2.78, 12.74], ["Si", -4.75, 2.75, 12.72], ["Si", -3.55, 0.71, 10.61], ["Si", -3.58, 3.38, 10.59], ["Si", -2.38, 1.34, 12.73], ["Si", -2.38, 6.82, 12.73], ["Si", -1.19, 4.78, 10.61], ["Si", -5.94, -4.79, 14.85], ["Si", -0.01, 5.43, 12.73], ["Si", -3.54, -3.4, 14.85], ["Si", -3.55, -0.74, 14.82], ["Si", -2.34, -2.78, 16.96], ["Si", -7.07, -1.31, 4.26], ["Si", -1.2, 0.71, 14.86], ["Si", -1.18, 3.38, 14.85], ["Si", -4.75, -2.78, 4.24], ["Si", -4.73, 2.76, 4.23], ["Si", -3.57, 0.71, 2.13], ["Si", -8.31, -8.87, 6.35], ["Si", -2.37, 1.34, 4.22], ["Si", -7.13, -5.42, 8.46], ["Si", -5.98, -7.43, 6.38], ["Si", -5.94, -4.78, 6.35], ["Si", -4.77, -6.82, 8.49], ["Si", -4.74, -1.34, 8.49], ["Si", -8.37, 4.82, 6.35], ["Si", -8.37, 7.44, 6.36], ["Si", -11.88, -1.29, 12.74], ["Si", -9.52, -2.8, 12.74], ["Si", -9.52, 2.79, 12.74], ["Si", -8.33, 3.37, 10.62], ["Si", -7.12, 1.35, 12.74], ["Si", -7.16, 6.84, 12.73], ["Si", -5.92, 4.78, 10.61], ["Si", -4.75, 5.39, 12.75], ["Si", -9.52, -1.35, 16.96], ["Si", -8.29, -3.35, 14.86], ["Si", -8.34, -0.7, 14.85], ["Si", -7.17, -2.78, 16.98], ["Si", -7.17, 2.78, 16.96], ["Si", -5.94, 0.77, 14.85], ["Si", -5.96, 3.39, 14.83], ["Si", -9.5, 2.73, 4.25], ["Si", -3.57, 4.78, 14.85], ["Si", -3.57, 7.46, 14.85], ["Si", -7.14, 1.31, 4.23], ["Si", -11.9, -5.43, 8.51], ["Si", -10.71, -7.46, 6.39], ["Si", -10.71, -4.82, 6.4], ["Si", -9.5, -6.82, 8.49], ["Si", -9.49, -1.31, 8.46], ["Si", -8.3, -3.35, 6.41], ["Si", -8.29, -0.7, 6.38], ["Si", -7.13, -2.75, 8.53], ["Si", -7.14, 2.78, 8.49], ["Si", -13.07, 0.77, 10.61], ["Si", -1.19, -4.77, 6.37], ["Si", -11.86, 1.35, 12.72], ["Si", -0.01, -1.35, 8.48], ["Si", -10.69, 4.78, 10.6], ["Si", -10.7, 7.43, 10.6], ["Si", -9.51, 5.42, 12.7], ["Si", 2.39, 2.79, 8.5], ["Si", -8.35, 8.88, 10.59], ["Si", -7.14, 9.47, 12.74], ["Si", -0.01, -5.42, 12.72], ["Si", -10.64, 0.74, 14.81], ["Si", -10.7, 3.38, 14.85], ["Si", -9.5, 1.34, 16.96], ["Si", -9.51, 6.83, 16.97], ["Si", -8.33, 4.8, 14.84], ["Si", -8.33, 7.46, 14.85], ["Si", -7.13, 5.42, 16.96], ["Si", -7.13, 10.91, 16.96], ["Si", -5.94, 8.87, 14.83], ["Si", -10.71, -0.71, 19.07], ["Si", -9.52, 5.42, 4.22], ["Si", -14.23, -1.33, 8.5], ["Si", -8.32, 0.7, 19.06], ["Si", -13.06, -0.7, 6.38], ["Si", -11.9, -2.79, 8.45], ["Si", -11.88, 2.74, 8.5], ["Si", -10.7, 0.7, 6.35], ["Si", -10.7, 3.36, 6.38], ["Si", -9.51, 1.33, 8.44], ["Si", -9.55, 6.85, 8.49], ["P", -3.56, -8.9, 6.39], ["P", -3.56, -0.75, 6.37], ["P", 0.0, 1.31, 8.48], ["P", -5.93, 3.31, 6.35], ["P", -7.11, -1.29, 12.74], ["P", -4.76, -1.34, 16.96], ["P", -7.13, 5.35, 8.47], ["P", -10.71, -3.39, 10.62], ["P", -10.72, -0.74, 10.6], ["P", -8.28, 0.8, 10.59], ["P", -5.94, 7.4, 10.6], ["P", -4.75, 1.34, 16.97], ["P", -13.08, -0.74, 14.84], ["Ti", -1.19, -6.18, 10.6], ["Ti", -2.37, -8.19, 8.49], ["Ti", -1.19, 2.03, 10.55], ["Ti", -2.37, 0.01, 8.44], ["Ti", -3.57, -6.13, 14.86], ["Ti", -0.01, 4.03, 8.49], ["Ti", -1.19, -2.04, 14.84], ["Ti", -2.37, -4.09, 12.73], ["Ti", -3.57, -2.04, 2.13], ["Ti", -0.01, 0.0, 12.72], ["Ti", -5.9, -10.18, 6.37], ["Ti", 2.37, 4.08, 12.72], ["Ti", -3.56, -6.18, 6.37], ["Ti", -4.72, -8.18, 4.3], ["Ti", -1.22, -2.02, 6.37], ["Ti", -2.37, -4.08, 4.24], ["Ti", 1.2, 2.05, 6.4], ["Ti", 0.0, 0.01, 4.24], ["Ti", -3.6, 6.14, 10.61], ["Ti", -4.8, 4.09, 8.44], ["Ti", -5.95, -2.01, 14.85], ["Ti", -7.13, -4.03, 12.73], ["Ti", -3.58, 2.03, 14.9], ["Ti", -4.78, -0.02, 12.74], ["Ti", -1.2, 6.13, 14.85], ["Ti", -2.38, 4.08, 12.72], ["Ti", -8.34, -6.11, 6.32], ["Ti", -4.76, -4.04, 16.97], ["Ti", -5.91, -2.04, 6.38], ["Ti", -7.19, -4.08, 4.25], ["Ti", -3.6, 2.01, 6.37], ["Ti", -4.73, 0.0, 4.3], ["Ti", -5.95, -6.12, 10.61], ["Ti", -7.14, -8.17, 8.48], ["Ti", -3.57, -2.05, 10.6], ["Ti", -4.76, -4.08, 8.48], ["Ti", -10.72, -2.07, 14.85], ["Ti", -11.84, -4.12, 12.73], ["Ti", -8.31, 2.04, 14.84], ["Ti", -9.47, -0.02, 12.63], ["Ti", -5.95, 6.13, 14.84], ["Ti", -7.13, 4.09, 12.71], ["Ti", -8.32, -2.03, 19.09], ["Ti", -4.78, 8.14, 12.68], ["Ti", -10.66, -2.06, 6.32], ["Ti", -7.07, -0.01, 16.96], ["Ti", -8.28, 2.07, 6.36], ["Ti", -4.75, 4.03, 16.97], ["Ti", -5.96, 6.11, 6.41], ["Ti", -7.11, 4.06, 4.29], ["Ti", -8.35, -1.99, 10.66], ["Ti", -9.53, -4.06, 8.54], ["Ti", -5.97, 2.02, 10.61], ["Ti", -7.14, 0.01, 8.54], ["Ti", 1.18, -2.04, 10.59], ["Ti", -11.88, 4.08, 12.72], ["Ti", -8.32, 10.2, 14.85], ["Ti", -9.54, 8.19, 12.71], ["Ti", -10.68, 2.04, 19.09], ["Ti", -11.89, -0.01, 16.9], ["Ti", -13.06, 2.04, 6.37], ["Ti", -9.5, 4.08, 16.97], ["Ti", -10.69, 6.11, 6.36], ["Ti", -7.13, 8.16, 16.96], ["Ti", -13.02, -2.02, 10.62], ["Ti", -14.25, -4.08, 8.47], ["Ti", -10.65, 1.98, 10.6], ["Ti", -11.85, -0.02, 8.53], ["Ti", -8.27, 6.12, 10.55], ["Ti", -9.47, 4.09, 8.49]]}, "notes_on_the_results": {"doubts": ["In r²SCAN, PBEsol and LDA a higher range of η moves the value by over 20%."]}, "run_times": ["relaxations with the learned potential PET-MAD, and not DFT, 4 runs (210 atoms): 16 to 157 s each on 4 vCPUs (AMD EPYC, Intel Xeon).", "PBEsol relaxation, in VASP, 4 runs (210 atoms): 601 to 2,526 s each on 32 vCPUs (AMD EPYC, Intel Xeon).", "r²SCAN single point with optical matrix elements, in VASP, 6 runs (210 atoms): 2,190 to 3,979 s each on 32 vCPUs (AMD EPYC, Intel Xeon).", "PBEsol single point with optical matrix elements, in VASP, 6 runs (210 atoms): 1,247 to 2,472 s each on 32 vCPUs (AMD EPYC).", "LDA single point with optical matrix elements, in VASP, 6 runs (210 atoms): 875 to 2,633 s each on 32 vCPUs (AMD EPYC, Intel Xeon)."]}